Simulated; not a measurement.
{"formula": "Nb3Sb2Te5", "space_group": "I-43m", "property": "Seebeck coefficient against doping and temperature", "of": {"carriers": "holes"}, "method": {"name": "Boltzmann equation at a constant relaxation time, on HSE06's bands with spin–orbit coupling, as our own script fitted them to its levels and r²SCAN's", "program": "The DFT code and BoltzTraP2 26.3.1", "known_error": "In our tests on 16 doped crystals with gaps under 1 eV in r²SCAN, it missed 66 measured coefficients by 20 μV/K in the median, and nine in ten by under 70."}, "notes": ["BoltzTraP2 interpolated the bands from 51 k-points that symmetry leaves distinct, and misses further points near the edges by about 3 meV.", "Each mass is that of one parabolic band with as many holes and the same conductivity or Seebeck coefficient. Those are of the holes alone, and count the undoped crystal's own among them.", "While one sign of carrier conducts, the coefficient depends on how the relaxation time changes with energy, and not on its length. The second set of values has scattering in proportion to the density of states, which in doped crystals missed measurements by more, nearly always falling short, and sometimes had the wrong sign.", "The highest power factor is sought among the dopings of 10¹⁷ to 10²¹ per cm³ that give the coefficient the carriers' own sign, and leave the Fermi level within 0.5 eV of the gap.", "Doping only moves the Fermi level in the static crystal's bands, which is crude at 10²¹ per cm³. Phonon drag and polarons are left out, and whether the crystal can be so doped or so heated isn't calculated."], "caution": "Some of these results are doubtful; see the notes after them.", "structure": {"cell": {"a": 9.892}, "sites": [["Nb", "12e", 0.3429, 0, 0], ["Sb", "8c", 0.1659, 0.1659, 0.1659], ["Te", "8c", 0.3368, 0.3368, 0.3368], ["Te", "12d", 0.25, 0.5, 0]], "relaxed_in": "r²SCAN", "starting_structure": "a calculated one from the Materials Project"}, "values": {"net_doping_per_cm3": [1e+18, 1e+19, 1e+20, 1e+21], "seebeck_coefficient_microvolt_per_K": {"300 K": [640, 442, 243, 73], "600 K": [709, 511, 313, 125], "900 K": [664, 547, 350, 155]}, "seebeck_coefficient_with_scattering_by_density_of_states_microvolt_per_K": {"300 K": [616, 418, 219, 40], "600 K": [670, 472, 273, 78], "900 K": [496, 501, 305, 107]}, "conductivity_over_relaxation_time_1e18_per_ohm_m_s": {"300 K": [0.017, 0.17, 1.8, 21], "600 K": [0.019, 0.19, 1.9, 19], "900 K": [0.019, 0.17, 1.7, 16]}, "undoped_seebeck_coefficient_microvolt_per_K": {"600 K": -80, "900 K": 99}, "undoped_seebeck_coefficient_with_scattering_by_density_of_states_microvolt_per_K": {"600 K": -675, "900 K": -287}, "undoped_conductivity_over_relaxation_time_1e18_per_ohm_m_s": {"600 K": 0.00011, "900 K": 0.0081}, "undoped_carriers_of_each_sign_per_cm3": {"600 K": 2600000000000000.0, "900 K": 2.5e+17}, "fermi_level_below_the_valence_band_top_eV": {"300 K": [-0.13, -0.07, 0.0, 0.13], "600 K": [-0.31, -0.19, -0.06, 0.11], "900 K": [-0.5, -0.32, -0.14, 0.07]}, "conductivity_mass_in_electron_masses": {"300 K": [1.7, 1.6, 1.6, 1.4], "600 K": [1.5, 1.5, 1.5, 1.5], "900 K": [1.6, 1.6, 1.6, 1.7]}, "seebeck_mass_in_electron_masses": {"300 K": [3.1, 3.1, 3.0, 2.5], "600 K": [2.7, 2.7, 2.6, 2.4], "900 K": [2.4, 2.4, 2.3, 2.1]}, "highest_power_factor_over_relaxation_time_1e10_W_per_m_K2_s": {"300 K": 13, "600 K": 31, "900 K": 40}, "doping_at_that_power_factor_per_cm3": {"300 K": 3e+20, "600 K": 6e+20, "900 K": 7e+20}, "seebeck_coefficient_at_that_power_factor_microvolt_per_K": {"300 K": 142, "600 K": 160, "900 K": 180}, "gap_of_these_bands_eV": 1.17}, "ground_state": {"method": "r²SCAN", "program": "dft", "energy_above_hull_meV_per_atom": 6, "magnetic_order": "none"}, "notes_on_the_results": {"notes": ["The bands are r²SCAN's, corrected by a fit to HSE06's own levels at 33 k-points. Near the edges the fit misses a point that is left out of it by about 5 meV, on average.", "The bands have a gap of 1.17 eV, against a gap of 0.97 eV in r²SCAN with spin–orbit coupling.", "Within 0.3 eV of their top, the valence bands have maxima at H (one valley, shared by 2 bands) and at a point near k = (0.85, 0.15, 0) (one valley, in one spin–orbit branch, 0.19 eV lower). Here k is in the reciprocal axes of the conventional cell. Valleys with a barrier of under 15 meV between them count as one. Where the coupling parts the spins, a valley that is named for a point may lie beside it.", "The undoped crystal's own electrons and holes change the coefficient by 10 μV/K or more up to 10¹⁸ per cm³ at 900 K, and the second set's often at heavier doping and lower temperature too. Those values hang on the gap, and on giving electrons and holes the same relaxation time.", "The undoped values hang on the gap, and the coefficient above all on the assumption that electrons and holes have the same relaxation time. At 900 K the two sets disagree even in its sign, so the bands alone don't settle it. At 600 K they hold only for a perfect crystal, since a real one's defects can outnumber so few carriers. At 600 K the coefficient can be tens of μV/K off, since the sums count no state over 18 kT from the Fermi level. At 300 K the gap is too wide for the sums to give them.", "The remaining notes are on the crystal's structure and ground state.", "Without spin–orbit coupling, a narrow gap in r²SCAN of a compound of Sb, Te, Hg or Tl can be too wide as well as too narrow."]}, "run_times": {"this_property": ["r²SCAN+SOC single point with band energies, 5 runs (20 atoms, 3×3×3 k-mesh): from 14 s (bands at 3 k-points) to 2.2 min (bands at 32 k-points) on 16 vCPUs (AMD EPYC), summing to 5.2 min.", "Gaussian-process model of a hybrid's correction to the bands, 3 runs: 1 to 2 s each on 4 vCPUs (AMD EPYC), summing to 4 s.", "HSE06+SOC single point with band energies, 5 runs (20 atoms, 2×2×2 k-mesh, bands at 6 k-points, light settings): 2.4 to 3.5 min each on 32 vCPUs (AMD EPYC), summing to 14 min.", "BoltzTraP2, band interpolation and Boltzmann transport (20 atoms, 40 bands, 51 irreducible k-points): 6 s on 4 vCPUs (AMD EPYC).", "BoltzTraP2, band interpolation and search for valleys (20 atoms, 40 bands, 51 irreducible k-points): 2 s on 4 vCPUs (AMD EPYC).", "Together these used 9.1 vCPU-hours."]}}